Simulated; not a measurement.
{"formula": "Sr2Au3AlSn4", "space_group": "P-4m2", "property": "relaxed structure and formation energy", "method": {"name": "r²SCAN", "program": "dft", "known_error": "On alloys and other crystals with few anions or none in our tests, it missed measured formation enthalpies by 0.05 eV per atom and volumes by 1.5% on average. Its competing phases and elements may have used any of our builds. Put on one zero, their energies agreed within 0.13 meV per atom in nine of ten, but about one magnetic run in fifty ended in another state."}, "notes": ["A learned potential took the relaxation's first steps, and DFT finished it. No distortion of lower symmetry was looked for, except any that an order of spins or orbitals brings, so the crystal may be unstable against one.", "The values with spin–orbit coupling rest on a further run, with no atom moved. All the others leave it out.", "The hull is built from a list of measured and predicted phases of these elements, in the same method. Most of those were relaxed by a learned potential and then loosely by DFT, which in a few left the potential's cell as it was.", "In our tests the cohesive energies of 22 transition metals missed by 0.4 eV per atom on average, and a compound carries its elements' errors in proportion.", "The states at the Fermi level are averaged over about 0.1 eV.", "A label such as Au1 counts that element's sites, in the structure's order.", "The formation energy is relative to fcc Sr (ferromagnetic in r²SCAN, unlike the real metal; the moments lower that metal by about 8 meV per Sr atom), fcc Au, fcc Al and grey Sn.", "Our list of phases has no other structure of this formula, so none was compared.", "r²SCAN puts grey tin, the reference for Sn, about 0.1 eV per atom too far below white tin, the metal (against the real difference in Mehl et al., arXiv:2010.07168). So a metal's formation energy can be about 0.1 eV too high for each Sn atom, as our fit to measured intermetallics also finds, with a wide scatter. That changes its energy above the hull only where elemental Sn is a competing phase."], "structure": {"cell": {"a": 4.549, "c": 12.016}, "sites": [["Sr", "2g", 0, 0.5, 0.2499], ["Au", "1a", 0, 0, 0], ["Au", "2g", 0, 0.5, 0.6422], ["Al", "1b", 0.5, 0.5, 0], ["Sn", "1c", 0.5, 0.5, 0.5], ["Sn", "1d", 0, 0, 0.5], ["Sn", "2g", 0, 0.5, 0.8652]], "relaxed_in": "r²SCAN", "before_relaxation": {"source": "a calculated one from the Alexandria database", "space_group": "P-4m2", "cell": {"a": 4.641, "c": 11.922}, "sites": [["Sr", "2g", 0, 0.5, 0.2469], ["Au", "1a", 0, 0, 0], ["Au", "2g", 0, 0.5, 0.6409], ["Al", "1b", 0.5, 0.5, 0], ["Sn", "1c", 0.5, 0.5, 0.5], ["Sn", "1d", 0, 0, 0.5], ["Sn", "2g", 0, 0.5, 0.8669]]}}, "values": {"formation_energy_eV_per_atom": -0.544, "energy_above_hull_meV_per_atom": 41, "cohesive_energy_eV_per_atom": 3.59, "band_gap_eV": 0.0, "states_at_fermi_level_per_eV_per_atom": 0.25, "unenhanced_sommerfeld_coefficient_mJ_per_K2_per_mol_of_atoms": 0.58, "density_g_per_cm3": 8.47, "volume_Å3_per_atom": 24.87, "magnetic_order": "none", "formation_energy_with_spin_orbit_eV_per_atom": -0.553, "band_gap_with_spin_orbit_eV": 0.0, "states_at_fermi_level_with_spin_orbit_per_eV_per_atom": 0.24, "dimensions_of_bonding": 3, "is_polar": false, "nearest_neighbours_Å": {"Au–Sn": 2.68, "Al–Sn": 2.79, "Sr–Au": 3.47}, "neighbours": {"Sr": "6 Au (4 at 3.47 and 2 at 3.77 Å), 8 Sn (4 at 3.50 and 4 at 3.77 Å) and 2 Al at 3.77 Å", "Au1": "4 Sn at 2.79 Å, 4 Al at 3.22 Å and 4 Sr at 3.77 Å", "Au2": "5 Sn (1 at 2.68 and 4 at 2.84 Å) and 4 Sr at 3.47 Å", "Al": "4 Sn at 2.79 Å, 4 Au at 3.22 Å and 4 Sr at 3.77 Å", "Sn1 and Sn2": "4 Au at 2.84 Å, 4 Sn at 3.22 Å and 4 Sr at 3.77 Å [distorted cuboctahedron]", "Sn3": "3 Au (1 at 2.68 and 2 at 2.79 Å), 2 Al at 2.79 Å and 4 Sr at 3.50 Å"}, "lowest_mixture_of_other_formulas": [{"formula": "SrAuSn", "space_group": "Pnma", "share_of_atoms": 0.45, "formation_energy_eV_per_atom": -0.815, "structure_is_from": "the Materials Project"}, {"formula": "SrAu2Sn2", "space_group": "P4/nmm", "share_of_atoms": 0.25, "formation_energy_eV_per_atom": -0.585, "structure_is_from": "the Materials Project"}, {"formula": "AuAl2", "space_group": "Fm-3m", "share_of_atoms": 0.15, "formation_energy_eV_per_atom": -0.483, "structure_is_from": "the Materials Project"}, {"formula": "Sn", "share_of_atoms": 0.15}], "energy_above_that_mixture_meV_per_atom": 41}, "notes_on_the_results": {"notes": ["No lower state came from starting with parallel spins."]}, "run_times": {"relaxation_and_ground_state": ["The learned potential PET-MAD, first guess at the structure, which DFT may not use (10 atoms): 15 s on 4 vCPUs (AMD EPYC).", "r²SCAN single point, 5 runs (10 atoms): from 13 s (128 k-points, light settings) to 29 s (384 k-points) on 4 vCPUs (AMD EPYC), summing to 1.7 min.", "r²SCAN relaxation (10 atoms, 144 k-points, 7 steps): 47 s on 4 vCPUs (AMD EPYC).", "r²SCAN single point with band energies (10 atoms, 196 k-points, bands at 93 k-points): 16 s on 16 vCPUs (AMD EPYC).", "r²SCAN single point with density of states (10 atoms, 147 k-points, 1,176-point k-mesh for the density of states): 15 s on 16 vCPUs (AMD EPYC).", "r²SCAN+SOC single point with density of states (10 atoms, 147 k-points, 1,176-point k-mesh for the density of states): 46 s on 16 vCPUs (AMD EPYC).", "Together these used 32 vCPU-minutes."]}}